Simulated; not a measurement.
{"formula": "CsDySiS4", "space_group": "P2_12_12_1", "property": "Bader charges", "method": {"name": "r²SCAN+rVV10, with Bader's analysis of the density", "program": "our DFT code", "known_error": "In our tests on ten compounds of lanthanides with 4f in the core, our DFT code's charge on the lanthanide was 0.03 to 0.08 e higher than VASP's, and no other element's differed by more."}, "notes": ["A Bader charge is not an oxidation state: in a salt it's usually smaller, and in an alloy it also counts how the atoms share the space.", "Our own script averages the atoms' charges, and gives any maximum of the density on a bond between two like atoms of a non-metal or metalloid to those atoms.", "The remaining notes are on the crystal's structure and ground state.", "Dy is calculated as trivalent, with its 4f electrons held in the core, so their moment and levels are left out. Its PAW file is pslibrary's, regenerated with an added f projector that was set by agreement with VASP.", "The gap in r²SCAN+rVV10 is usually too narrow, but the 4f levels that are left out, above all Pr's and Tb's, can really lie inside a wide gap, and make the real one narrower still."], "structure": {"cell": {"a": 6.3, "b": 6.656, "c": 17.561}, "sites": [["Cs", "4a", -0.0009, 0.0102, 0.0313], ["Dy", "4a", 0.2074, 0.5178, 0.7281], ["Si", "4a", 0.21, 0.0201, 0.3332], ["S", "4a", 0.0556, 0.5155, 0.0949], ["S", "4a", 0.0657, 0.7471, 0.8539], ["S", "4a", 0.1036, 0.2458, 0.8449], ["S", "4a", 0.109, 0.0742, 0.22]], "relaxed_in": "r²SCAN+rVV10", "starting_structure": "a measured one from the Crystallography Open Database"}, "values": {"mean_charges_e": {"Cs": 0.84, "Dy": 1.99, "Si": 2.71, "S": -1.38}, "mean_basin_volumes_Å3": {"Cs": 38.0, "Dy": 15.8, "Si": 5.3, "S": 31.2}}, "ground_state": {"method": "r²SCAN+rVV10", "program": "our DFT code", "energy_above_hull_meV_per_atom": 0, "magnetic_order_without_4f_moments": "none"}, "notes_on_the_results": {"notes": ["The remaining notes are on the crystal's structure and ground state.", "An estimate puts this formula's other structure higher. It rests on a stored DFT result in our DFT code's r²SCAN, shifted by a fit to the scale of our DFT code's r²SCAN+rVV10. Only the shift depends on a structure that a learned potential relaxed."]}, "run_times": {"this_property": ["Our DFT code, r²SCAN+rVV10 single point with Bader charges (28 atoms, 60 k-points): 32 s on 16 vCPUs (AMD EPYC)."]}}